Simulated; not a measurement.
{"material": "amorphous In₀.₇Si₀.₃O₁N₀.₄₃ on Ge", "family": "amorphous insulators on silicon, germanium and other cubic channels", "design": {"channel": "Ge", "host": "In", "guest": "Si", "share": 0.3, "nitrogen": 0.3}, "what": "one periodic stack of amorphous In₀.₇Si₀.₃O₁N₀.₄₃ and Ge(001), with two interfaces", "formula": "In42Ge88N30O70Si18", "method": "A stack is periodic, with two abrupt interfaces on Ge(001), and has no native oxide, interlayer, hydrogen or fixed charge. The insulator has just enough extra anions to take the electrons of the faces' cut bonds. The insulator was melted and quenched between the faces by the learned potential PET-MAD, with every mass set to 25 u, under restraints that keep the channel whole, its back bonds free of anions, the anions apart and the film unpolarised. Then r²SCAN relaxed it for up to about eight steps at one k-point, with the channel's inner planes held, and lined up the two sides by the potentials at their atoms. The insulator's edges are medians over 5 cells of the glass alone, which PET-MAD quenched and r²SCAN relaxed. They are from PBE0 with 1/ε∞ of exact exchange, in one snapshot of PET-MAD's zero-point and 300 K vibrations. The channel's edges are HSE06's at r²SCAN's lattice, with the valence edge raised as spin–orbit coupling raises r²SCAN's. The code is our DFT code, but for the channel's lattice and spin–orbit shift and the glass's ε∞, which are VASP's.", "check_against_measurements": {"summary": "This method failed its check, against internal photoemission from one group on 12 channels and photoemission from seven groups on silicon. Between channels, a change in the insulator's conduction edge over the channel's valence edge was 0.68 eV off (root mean square), where 0.5 was allowed and predicting no change gives 0.70. A change of insulator was 0.69 eV off for electrons, against 0.64, and 0.87 for holes, against 0.92. Without silica, both were about twice as far off as predicting no change. Against internal photoemission, the conduction edges of insulators other than silica lay 0.5 eV too low on silicon, on average, and 0.5 eV too high on germanium. Barriers for holes were 0.7 eV too high on average, and Al₂O₃'s and HfO₂'s on silicon 0.9 to 2.3 eV too high. Nine of the alloy channels weren't compared, SiGe among them. The channel's gap, which the barrier for electrons subtracts, is unchecked, as are the density, the permittivity and the bonds.", "properties": {}}, "caveats": ["The potential feels no long-range field, and it sets where the ions near the interface end up, and so the interface's dipole. Melting eight pairs again in r²SCAN moved their mean barriers by up to 0.7 eV, and the standard errors leave that out.", "A stack has a gap if r²SCAN gives it over 0.3 eV at its one k-point. The others are averaged in, and the mean is unsound if they are the majority.", "By our own rule, a cell is partly crystallised if its cations' strongest Bragg peak is over half a perfect crystal's. Glassy ones have 0.15 to 0.4 of it, and some lie between.", "The hybrid's gaps of these glasses can miss those of real films by about 2 eV either way. Silica's is 9.9 eV against a measured 8.9 (Afanas'ev and Stesmans, 2000)."], "this_stack": {"electron_barrier_ev": null, "hole_barrier_ev": null, "r2scan_gap_at_one_k_point_ev": 0.013}, "mean_of_all_stacks": {"electron_barrier_ev": null, "hole_barrier_ev": null, "percent_with_a_gap": 40.0}, "partly_crystallised": false, "strongest_bragg_peak_of_the_cations": 0.2, "mean_atom_of_the_channel_faces": {"bonds_to_insulator_anions": 2.0, "bonds_to_insulator_cations": 0.0, "bonds_along_the_face": 0.0, "share_with_under_four_bonds": 0.062}, "largest_force_left_ev_angstrom": 0.094, "quench_ps": 14.1, "structure_from_learned_potential": {"lattice_angstrom": [[11.361, 0.0, 0.0], [0.0, 11.361, 0.0], [0.0, 0.0, 33.688]], "sites_fractional": [["Ge", 0.0422, 0.0048, 0.4192], ["Ge", 0.2353, 0.2364, 0.4313], ["Ge", 0.9678, 0.4856, 0.4343], ["Ge", 0.3067, 0.7696, 0.4228], ["Ge", 0.49, 0.9977, 0.4292], ["Ge", 0.7942, 0.2539, 0.4266], ["Ge", 0.5264, 0.5135, 0.4188], ["Ge", 0.7261, 0.7233, 0.4144], ["Ge", 0.1293, 0.3889, 0.3887], ["Ge", 0.3755, 0.1297, 0.3841], ["Ge", 0.15, 0.8649, 0.3787], ["Ge", 0.3916, 0.6269, 0.3766], ["Ge", 0.6412, 0.3631, 0.3835], ["Ge", 0.8899, 0.1189, 0.3797], ["Ge", 0.6271, 0.8906, 0.3823], ["Ge", 0.8809, 0.6132, 0.3801], ["Ge", 0.01, 0.2578, 0.3404], ["Ge", 0.2571, 0.0055, 0.3376], ["Ge", 0.0043, 0.75, 0.3393], ["Ge", 0.2516, 0.5023, 0.3401], ["Ge", 0.5027, 0.2509, 0.3405], ["Ge", 0.7561, 0.0041, 0.3382], ["Ge", 0.5088, 0.7588, 0.3371], ["Ge", 0.7491, 0.4952, 0.3377], ["Ge", 0.125, 0.125, 0.2951], ["Ge", 0.375, 0.375, 0.2951], ["Ge", 0.125, 0.625, 0.2951], ["Ge", 0.375, 0.875, 0.2951], ["Ge", 0.625, 0.125, 0.2951], ["Ge", 0.875, 0.375, 0.2951], ["Ge", 0.625, 0.625, 0.2951], ["Ge", 0.875, 0.875, 0.2951], ["Ge", 0.0, 0.0, 0.2529], ["Ge", 0.25, 0.25, 0.2529], ["Ge", 0.0, 0.5, 0.2529], ["Ge", 0.25, 0.75, 0.2529], ["Ge", 0.5, 0.0, 0.2529], ["Ge", 0.75, 0.25, 0.2529], ["Ge", 0.5, 0.5, 0.2529], ["Ge", 0.75, 0.75, 0.2529], ["Ge", 0.125, 0.375, 0.2108], ["Ge", 0.375, 0.125, 0.2108], ["Ge", 0.125, 0.875, 0.2108], ["Ge", 0.375, 0.625, 0.2108], ["Ge", 0.625, 0.375, 0.2108], ["Ge", 0.875, 0.125, 0.2108], ["Ge", 0.625, 0.875, 0.2108], ["Ge", 0.875, 0.625, 0.2108], ["Ge", 0.0, 0.25, 0.1686], ["Ge", 0.25, 0.0, 0.1686], ["Ge", 0.0, 0.75, 0.1686], ["Ge", 0.25, 0.5, 0.1686], ["Ge", 0.5, 0.25, 0.1686], ["Ge", 0.75, 0.0, 0.1686], ["Ge", 0.5, 0.75, 0.1686], ["Ge", 0.75, 0.5, 0.1686], ["Ge", 0.125, 0.125, 0.1265], ["Ge", 0.375, 0.375, 0.1265], ["Ge", 0.125, 0.625, 0.1265], ["Ge", 0.375, 0.875, 0.1265], ["Ge", 0.625, 0.125, 0.1265], ["Ge", 0.875, 0.375, 0.1265], ["Ge", 0.625, 0.625, 0.1265], ["Ge", 0.875, 0.875, 0.1265], ["Ge", 0.9991, 0.9988, 0.0836], ["Ge", 0.2445, 0.2526, 0.0839], ["Ge", 0.004, 0.4973, 0.0804], ["Ge", 0.2449, 0.7515, 0.0814], ["Ge", 0.5055, 0.9962, 0.0858], ["Ge", 0.7516, 0.2475, 0.0842], ["Ge", 0.496, 0.5056, 0.0844], ["Ge", 0.7545, 0.7473, 0.0823], ["Ge", 0.1282, 0.3689, 0.035], ["Ge", 0.3845, 0.1293, 0.0489], ["Ge", 0.1242, 0.8832, 0.0382], ["Ge", 0.3656, 0.6202, 0.039], ["Ge", 0.6271, 0.3795, 0.0463], ["Ge", 0.8593, 0.1075, 0.0418], ["Ge", 0.6178, 0.8679, 0.0416], ["Ge", 0.8947, 0.6388, 0.0374], ["Ge", 0.9892, 0.2222, 0.0004], ["Ge", 0.2871, 0.9928, 0.0046], ["Ge", 0.9892, 0.7941, 0.988], ["Ge", 0.2871, 0.47, 0.9912], ["Ge", 0.4915, 0.266, 0.0064], ["Ge", 0.7459, 0.9699, 0.9949], ["Ge", 0.4888, 0.7507, 0.9975], ["Ge", 0.7322, 0.5265, 0.0071], ["O", 0.5577, 0.8589, 0.5419], ["O", 0.8485, 0.1231, 0.6093], ["N", 0.2656, 0.2482, 0.484], ["O", 0.2536, 0.375, 0.7473], ["In", 0.4621, 0.9036, 0.7372], ["In", 0.0556, 0.6378, 0.8111], ["Si", 0.1642, 0.1328, 0.9357], ["N", 0.9379, 0.9631, 0.8813], ["In", 0.5211, 0.6343, 0.7536], ["Si", 0.6658, 0.3603, 0.5409], ["O", 0.3797, 0.4498, 0.555], ["Si", 0.79, 0.5609, 0.778], ["O", 0.4688, 0.6695, 0.8443], ["O", 0.6787, 0.9795, 0.9459], ["O", 0.0774, 0.8411, 0.5316], ["In", 0.3892, 0.133, 0.5124], ["N", 0.8459, 0.9638, 0.665], ["O", 0.1839, 0.4329, 0.5944], ["In", 0.5222, 0.1118, 0.834], ["N", 0.4084, 0.872, 0.4468], ["O", 0.1746, 0.0475, 0.8959], ["O", 0.264, 0.9728, 0.5137], ["Si", 0.2468, 0.0232, 0.6706], ["In", 0.2491, 0.1576, 0.8514], ["Si", 0.2403, 0.781, 0.6234], ["In", 0.7818, 0.1136, 0.7636], ["O", 0.628, 0.6252, 0.4389], ["In", 0.975, 0.741, 0.576], ["O", 0.0009, 0.4637, 0.9416], ["N", 0.0937, 0.7507, 0.6256], ["In", 0.0934, 0.7012, 0.4892], ["N", 0.0737, 0.3439, 0.5297], ["N", 0.9136, 0.6448, 0.7678], ["O", 0.4946, 0.7363, 0.9429], ["N", 0.8586, 0.3681, 0.8915], ["Si", 0.5851, 0.1754, 0.6965], ["O", 0.4451, 0.447, 0.4565], ["O", 0.4545, 0.6583, 0.525], ["O", 0.1758, 0.0828, 0.7885], ["N", 0.2653, 0.5164, 0.9398], ["Si", 0.1009, 0.4695, 0.5541], ["N", 0.5305, 0.0762, 0.4745], ["In", 0.6292, 0.6809, 0.5492], ["O", 0.7287, 0.4819, 0.7428], ["In", 0.3402, 0.5339, 0.4949], ["O", 0.1021, 0.0356, 0.6692], ["N", 0.8891, 0.3583, 0.4524], ["O", 0.4529, 0.0156, 0.7861], ["O", 0.0599, 0.93, 0.4661], ["N", 0.4664, 0.2502, 0.7204], ["O", 0.1326, 0.8091, 0.8136], ["O", 0.172, 0.2683, 0.9197], ["In", 0.4406, 0.173, 0.6142], ["O", 0.5518, 0.638, 0.6054], ["O", 0.8731, 0.2925, 0.973], ["In", 0.0945, 0.8752, 0.8861], ["O", 0.2751, 0.0899, 0.9628], ["O", 0.377, 0.2311, 0.8096], ["Si", 0.1164, 0.9702, 0.5104], ["In", 0.8084, 0.8783, 0.9136], ["O", 0.4746, 0.5206, 0.7044], ["O", 0.5779, 0.1763, 0.9764], ["N", 0.9034, 0.3245, 0.6543], ["N", 0.0739, 0.1097, 0.522], ["O", 0.2225, 0.5716, 0.8145], ["O", 0.6907, 0.0585, 0.5342], ["In", 0.5885, 0.3455, 0.7594], ["In", 0.768, 0.2594, 0.8509], ["O", 0.7115, 0.9462, 0.7535], ["O", 0.2764, 0.9107, 0.6428], ["In", 0.8239, 0.5484, 0.8711], ["O", 0.5161, 0.4871, 0.7965], ["O", 0.3772, 0.8836, 0.9794], ["N", 0.0604, 0.7721, 0.9406], ["O", 0.7391, 0.9427, 0.8403], ["In", 0.3797, 0.8242, 0.5094], ["In", 0.3498, 0.36, 0.9157], ["O", 0.2896, 0.9917, 0.7171], ["N", 0.0072, 0.3563, 0.7449], ["N", 0.2652, 0.6974, 0.4695], ["In", 0.3598, 0.3787, 0.688], ["O", 0.3803, 0.351, 0.6254], ["Si", 0.6541, 0.1369, 0.4945], ["In", 0.0802, 0.9324, 0.7648], ["In", 0.1182, 0.6093, 0.9253], ["Si", 0.5025, 0.5316, 0.8446], ["O", 0.3959, 0.1985, 0.8909], ["O", 0.3975, 0.4448, 0.8603], ["O", 0.675, 0.9583, 0.6036], ["O", 0.2547, 0.7838, 0.8811], ["N", 0.7795, 0.1544, 0.4692], ["O", 0.9034, 0.8999, 0.5918], ["O", 0.0147, 0.5727, 0.868], ["In", 0.2486, 0.7088, 0.7118], ["O", 0.4741, 0.9774, 0.8835], ["O", 0.6162, 0.5122, 0.8747], ["O", 0.9418, 0.5822, 0.6875], ["In", 0.8576, 0.5238, 0.5257], ["In", 0.0489, 0.3717, 0.8818], ["Si", 0.8158, 0.9853, 0.6138], ["N", 0.3686, 0.7475, 0.7596], ["O", 0.1224, 0.5699, 0.7362], ["In", 0.3823, 0.6129, 0.583], ["Si", 0.8732, 0.3986, 0.9414], ["N", 0.2844, 0.2252, 0.5625], ["O", 0.602, 0.2661, 0.5112], ["O", 0.4844, 0.0618, 0.5687], ["In", 0.0208, 0.4767, 0.6382], ["N", 0.3155, 0.6773, 0.6529], ["O", 0.8083, 0.6935, 0.5472], ["Si", 0.1697, 0.2292, 0.5254], ["N", 0.4031, 0.3643, 0.9771], ["In", 0.0339, 0.2159, 0.7859], ["O", 0.6876, 0.6613, 0.789], ["In", 0.6228, 0.6188, 0.9262], ["Si", 0.6028, 0.9806, 0.5617], ["In", 0.9451, 0.1387, 0.6755], ["O", 0.6414, 0.1614, 0.8779], ["N", 0.8821, 0.1408, 0.8192], ["N", 0.853, 0.8652, 0.9759], ["N", 0.7132, 0.2294, 0.7192], ["O", 0.9621, 0.0905, 0.738], ["In", 0.6991, 0.8998, 0.6932], ["O", 0.1643, 0.417, 0.6799], ["Si", 0.1285, 0.4216, 0.7274], ["In", 0.8492, 0.3726, 0.7118], ["N", 0.0673, 0.789, 0.7199], ["In", 0.5413, 0.1002, 0.9241], ["O", 0.8104, 0.3341, 0.5441], ["O", 0.6163, 0.3345, 0.5851], ["O", 0.763, 0.7011, 0.8975], ["In", 0.0082, 0.8658, 0.6626], ["N", 0.9587, 0.5859, 0.4765], ["O", 0.6188, 0.6236, 0.9891], ["O", 0.5953, 0.2029, 0.6489], ["In", 0.3414, 0.1402, 0.7561], ["O", 0.1819, 0.5654, 0.5298], ["O", 0.6661, 0.4984, 0.5274], ["N", 0.9848, 0.5401, 0.5771], ["O", 0.561, 0.0329, 0.6997], ["In", 0.3095, 0.7354, 0.8207], ["N", 0.1376, 0.301, 0.8336], ["O", 0.7625, 0.4857, 0.9542], ["O", 0.0472, 0.1219, 0.9633], ["In", 0.5013, 0.6681, 0.663], ["In", 0.7566, 0.2779, 0.6173], ["O", 0.9264, 0.9134, 0.8], ["N", 0.5779, 0.7707, 0.708], ["In", 0.9283, 0.2309, 0.5048], ["Si", 0.306, 0.359, 0.5835], ["O", 0.8124, 0.4748, 0.8154], ["In", 0.2845, 0.4013, 0.8105], ["Si", 0.8763, 0.9968, 0.8375], ["O", 0.1094, 0.141, 0.4296], ["O", 0.2989, 0.7726, 0.579], ["In", 0.3848, 0.8554, 0.9148], ["In", 0.7642, 0.8239, 0.7933], ["O", 0.6488, 0.2282, 0.8022], ["Si", 0.9992, 0.6507, 0.725], ["O", 0.3165, 0.1387, 0.6573]]}, "structure_after_r2scan": {"lattice_angstrom": [[11.361, 0.0, 0.0], [0.0, 11.361, 0.0], [0.0, 0.0, 33.688]], "sites_fractional": [["Ge", 0.0322, 0.0078, 0.4165], ["Ge", 0.2261, 0.239, 0.4292], ["Ge", 0.9538, 0.4859, 0.4337], ["Ge", 0.2926, 0.7692, 0.4223], ["Ge", 0.4738, 0.9966, 0.4294], ["Ge", 0.78, 0.2532, 0.4254], ["Ge", 0.5132, 0.5126, 0.4185], ["Ge", 0.7135, 0.7177, 0.4096], ["Ge", 0.122, 0.3911, 0.3882], ["Ge", 0.3683, 0.13, 0.3834], ["Ge", 0.1411, 0.8647, 0.3781], ["Ge", 0.3827, 0.6285, 0.3763], ["Ge", 0.6302, 0.3631, 0.3834], ["Ge", 0.8801, 0.122, 0.3788], ["Ge", 0.6203, 0.8958, 0.3832], ["Ge", 0.8753, 0.6113, 0.3783], ["Ge", 0.0071, 0.257, 0.3401], ["Ge", 0.2532, 0.0032, 0.3375], ["Ge", 0.001, 0.7477, 0.3381], ["Ge", 0.2477, 0.5006, 0.3391], ["Ge", 0.4983, 0.2479, 0.3395], ["Ge", 0.7524, 0.0019, 0.3374], ["Ge", 0.5068, 0.757, 0.3375], ["Ge", 0.7427, 0.4916, 0.3372], ["Ge", 0.125, 0.125, 0.2951], ["Ge", 0.375, 0.375, 0.2951], ["Ge", 0.125, 0.625, 0.2951], ["Ge", 0.375, 0.875, 0.2951], ["Ge", 0.625, 0.125, 0.2951], ["Ge", 0.875, 0.375, 0.2951], ["Ge", 0.625, 0.625, 0.2951], ["Ge", 0.875, 0.875, 0.2951], ["Ge", 0.0, 0.0, 0.2529], ["Ge", 0.25, 0.25, 0.2529], ["Ge", 0.0, 0.5, 0.2529], ["Ge", 0.25, 0.75, 0.2529], ["Ge", 0.5, 0.0, 0.2529], ["Ge", 0.75, 0.25, 0.2529], ["Ge", 0.5, 0.5, 0.2529], ["Ge", 0.75, 0.75, 0.2529], ["Ge", 0.125, 0.375, 0.2108], ["Ge", 0.375, 0.125, 0.2108], ["Ge", 0.125, 0.875, 0.2108], ["Ge", 0.375, 0.625, 0.2108], ["Ge", 0.625, 0.375, 0.2108], ["Ge", 0.875, 0.125, 0.2108], ["Ge", 0.625, 0.875, 0.2108], ["Ge", 0.875, 0.625, 0.2108], ["Ge", 0.0, 0.25, 0.1686], ["Ge", 0.25, 0.0, 0.1686], ["Ge", 0.0, 0.75, 0.1686], ["Ge", 0.25, 0.5, 0.1686], ["Ge", 0.5, 0.25, 0.1686], ["Ge", 0.75, 0.0, 0.1686], ["Ge", 0.5, 0.75, 0.1686], ["Ge", 0.75, 0.5, 0.1686], ["Ge", 0.125, 0.125, 0.1265], ["Ge", 0.375, 0.375, 0.1265], ["Ge", 0.125, 0.625, 0.1265], ["Ge", 0.375, 0.875, 0.1265], ["Ge", 0.625, 0.125, 0.1265], ["Ge", 0.875, 0.375, 0.1265], ["Ge", 0.625, 0.625, 0.1265], ["Ge", 0.875, 0.875, 0.1265], ["Ge", 0.9982, 0.0004, 0.0839], ["Ge", 0.2425, 0.2539, 0.0837], ["Ge", 0.0034, 0.4959, 0.0808], ["Ge", 0.247, 0.75, 0.0819], ["Ge", 0.5003, 0.0006, 0.0855], ["Ge", 0.7487, 0.2506, 0.0844], ["Ge", 0.4949, 0.5063, 0.0842], ["Ge", 0.7522, 0.749, 0.0824], ["Ge", 0.1273, 0.3703, 0.0336], ["Ge", 0.3812, 0.135, 0.0469], ["Ge", 0.128, 0.8848, 0.0394], ["Ge", 0.3634, 0.6183, 0.0378], ["Ge", 0.6221, 0.3791, 0.0448], ["Ge", 0.8613, 0.1142, 0.0425], ["Ge", 0.6148, 0.873, 0.0419], ["Ge", 0.893, 0.6354, 0.0379], ["Ge", 0.9841, 0.2284, 0.9992], ["Ge", 0.2801, 0.0002, 0.0033], ["Ge", 0.9951, 0.7878, 0.9922], ["Ge", 0.2822, 0.4699, 0.9887], ["Ge", 0.4879, 0.2683, 0.0034], ["Ge", 0.7539, 0.972, 0.9995], ["Ge", 0.4864, 0.7524, 0.9981], ["Ge", 0.7258, 0.5312, 0.0076], ["O", 0.5355, 0.8671, 0.5426], ["O", 0.8297, 0.1267, 0.5992], ["N", 0.2486, 0.2519, 0.4823], ["O", 0.2322, 0.3842, 0.7434], ["In", 0.4476, 0.9221, 0.7381], ["In", 0.0374, 0.6486, 0.8093], ["Si", 0.1493, 0.137, 0.9327], ["N", 0.9214, 0.9574, 0.8801], ["In", 0.5039, 0.6479, 0.7518], ["Si", 0.6404, 0.3629, 0.5396], ["O", 0.3539, 0.4589, 0.5537], ["Si", 0.7729, 0.5754, 0.7766], ["O", 0.4549, 0.6831, 0.8414], ["O", 0.705, 0.9789, 0.9482], ["O", 0.0512, 0.8488, 0.5298], ["In", 0.3686, 0.1374, 0.5127], ["N", 0.8282, 0.9922, 0.6647], ["O", 0.1584, 0.4378, 0.5927], ["In", 0.493, 0.137, 0.8381], ["N", 0.3933, 0.8707, 0.4469], ["O", 0.1488, 0.0601, 0.8912], ["O", 0.2427, 0.9781, 0.5124], ["Si", 0.2352, 0.0411, 0.6678], ["In", 0.2194, 0.1676, 0.8443], ["Si", 0.2228, 0.7989, 0.6202], ["In", 0.7562, 0.1238, 0.7674], ["O", 0.6185, 0.6256, 0.4362], ["In", 0.9539, 0.7459, 0.5748], ["O", 0.9895, 0.473, 0.9414], ["N", 0.0766, 0.7722, 0.622], ["In", 0.072, 0.7065, 0.4877], ["N", 0.0503, 0.3507, 0.5272], ["N", 0.9012, 0.6462, 0.765], ["O", 0.4866, 0.7411, 0.9434], ["N", 0.8477, 0.3774, 0.8914], ["Si", 0.5722, 0.1905, 0.6967], ["O", 0.43, 0.4537, 0.4569], ["O", 0.4348, 0.6636, 0.5249], ["O", 0.154, 0.0944, 0.7869], ["N", 0.2546, 0.5185, 0.9377], ["Si", 0.0771, 0.4757, 0.5523], ["N", 0.5093, 0.0792, 0.4739], ["In", 0.6074, 0.6888, 0.5486], ["O", 0.7067, 0.4973, 0.742], ["In", 0.3204, 0.5397, 0.4947], ["O", 0.0894, 0.0541, 0.6685], ["N", 0.8738, 0.3587, 0.4512], ["O", 0.431, 0.0352, 0.7875], ["O", 0.0456, 0.9344, 0.4637], ["N", 0.4524, 0.2667, 0.7183], ["O", 0.1117, 0.8229, 0.8142], ["O", 0.1599, 0.2744, 0.9189], ["In", 0.4412, 0.1967, 0.6128], ["O", 0.5328, 0.6439, 0.6046], ["O", 0.8657, 0.3004, 0.9732], ["In", 0.0865, 0.8839, 0.8805], ["O", 0.2588, 0.0814, 0.9579], ["O", 0.3584, 0.2573, 0.8035], ["Si", 0.0956, 0.9764, 0.5086], ["In", 0.8376, 0.8572, 0.9225], ["O", 0.4481, 0.5413, 0.7021], ["O", 0.5769, 0.17, 0.9776], ["N", 0.8807, 0.3298, 0.6529], ["N", 0.0535, 0.117, 0.5189], ["O", 0.2077, 0.5897, 0.8093], ["O", 0.6689, 0.0636, 0.5333], ["In", 0.5662, 0.3543, 0.7616], ["In", 0.7515, 0.2686, 0.8525], ["O", 0.6817, 0.9591, 0.7553], ["O", 0.2598, 0.9265, 0.6403], ["In", 0.8147, 0.5554, 0.8703], ["O", 0.4999, 0.5016, 0.7953], ["O", 0.3709, 0.8883, 0.9804], ["N", 0.0322, 0.7756, 0.9381], ["O", 0.7116, 0.9782, 0.8413], ["In", 0.3574, 0.8288, 0.5101], ["In", 0.3402, 0.3587, 0.912], ["O", 0.2795, 0.011, 0.7141], ["N", 0.9872, 0.3577, 0.739], ["N", 0.2446, 0.7, 0.4686], ["In", 0.3438, 0.3925, 0.6863], ["O", 0.3602, 0.3654, 0.6233], ["Si", 0.6336, 0.1398, 0.4932], ["In", 0.0473, 0.9409, 0.7648], ["In", 0.1088, 0.6169, 0.9251], ["Si", 0.486, 0.5446, 0.8435], ["O", 0.3641, 0.2011, 0.8806], ["O", 0.3792, 0.4593, 0.8587], ["O", 0.6507, 0.9714, 0.6043], ["O", 0.2509, 0.8031, 0.8798], ["N", 0.7606, 0.1563, 0.4683], ["O", 0.8703, 0.8912, 0.5971], ["O", 0.0054, 0.581, 0.8667], ["In", 0.2312, 0.723, 0.7096], ["O", 0.4782, 0.9856, 0.8866], ["O", 0.5996, 0.5237, 0.8734], ["O", 0.9217, 0.5918, 0.684], ["In", 0.8341, 0.5302, 0.5242], ["In", 0.0379, 0.3815, 0.8821], ["Si", 0.7933, 0.9972, 0.6131], ["N", 0.3515, 0.7645, 0.7576], ["O", 0.1049, 0.5777, 0.7311], ["In", 0.3608, 0.62, 0.5835], ["Si", 0.8628, 0.4061, 0.9415], ["N", 0.2608, 0.2348, 0.5601], ["O", 0.5817, 0.2709, 0.5083], ["O", 0.4639, 0.0733, 0.5684], ["In", 0.9978, 0.4786, 0.636], ["N", 0.2974, 0.6939, 0.6496], ["O", 0.7861, 0.7007, 0.5445], ["Si", 0.1488, 0.2375, 0.5228], ["N", 0.3975, 0.3639, 0.9728], ["In", 0.0114, 0.2295, 0.7847], ["O", 0.6718, 0.6774, 0.7871], ["In", 0.6128, 0.6213, 0.9264], ["Si", 0.5807, 0.9896, 0.5619], ["In", 0.9325, 0.1555, 0.6799], ["O", 0.6118, 0.2017, 0.8821], ["N", 0.8676, 0.1518, 0.8209], ["N", 0.8555, 0.8579, 0.9853], ["N", 0.6962, 0.2416, 0.7221], ["O", 0.94, 0.095, 0.7402], ["In", 0.6849, 0.9181, 0.6942], ["O", 0.1425, 0.4236, 0.6757], ["Si", 0.1083, 0.4292, 0.723], ["In", 0.8227, 0.3872, 0.71], ["N", 0.0467, 0.7996, 0.7174], ["In", 0.5753, 0.0853, 0.9256], ["O", 0.7853, 0.3375, 0.5449], ["O", 0.589, 0.3274, 0.5831], ["O", 0.754, 0.7046, 0.8982], ["In", 0.9901, 0.8845, 0.66], ["N", 0.9353, 0.592, 0.4744], ["O", 0.6143, 0.6303, 0.9895], ["O", 0.5903, 0.2181, 0.6495], ["In", 0.3243, 0.1568, 0.7534], ["O", 0.157, 0.5736, 0.5288], ["O", 0.6433, 0.5017, 0.5276], ["N", 0.9605, 0.5455, 0.5755], ["O", 0.5453, 0.0487, 0.6991], ["In", 0.295, 0.7519, 0.8189], ["N", 0.1158, 0.3197, 0.8306], ["O", 0.7506, 0.4906, 0.9544], ["O", 0.0339, 0.1271, 0.9613], ["In", 0.4831, 0.6881, 0.6614], ["In", 0.7453, 0.2802, 0.6125], ["O", 0.8929, 0.9195, 0.8006], ["N", 0.561, 0.7872, 0.7068], ["In", 0.9052, 0.2342, 0.505], ["Si", 0.2814, 0.3659, 0.5821], ["O", 0.7936, 0.4888, 0.8141], ["In", 0.2652, 0.4182, 0.8079], ["Si", 0.8553, 0.0071, 0.8391], ["O", 0.1027, 0.1431, 0.4237], ["O", 0.2825, 0.7843, 0.576], ["In", 0.379, 0.8677, 0.9164], ["In", 0.719, 0.8448, 0.8001], ["O", 0.6292, 0.2385, 0.8044], ["Si", 0.9809, 0.6589, 0.7218], ["O", 0.3075, 0.1535, 0.6532]]}, "definitions": "The barrier for holes is the channel's valence edge less the insulator's, and that for electrons is the insulator's conduction edge less the channel's. By our own rule, the glass's valence edge passes over one filled level for every 20 anions, which in oxides usually puts it 0.2 to 0.7 eV under the highest, and with nitrogen can put it further. Its conduction edge passes over up to as many empty levels that are spread over fewer than ten atoms.", "notes_on_the_results": {"why_null": "Most of this design's stacks have no gap, so charge can cross their interfaces and pin the line-up. The mean barriers are left null, as are those of each stack with no gap."}, "run_times": ["r²SCAN and HSE06 on the channel's crystal in our DFT code (8 atoms): 44 s on 16 vCPUs (Intel Xeon).", "melt, quench and vibrations of the glass with PET-MAD, 6 runs (122 atoms): 1,439 to 3,955 s each on 4 vCPUs (AMD EPYC, Intel Xeon).", "r²SCAN relaxation of the glass in our DFT code, 6 runs (122 atoms): 338 to 1,231 s each on 16 vCPUs (Intel Xeon).", "levels of the glass in our DFT code, once with HSE06 and twice with dielectric-dependent PBE0, 5 runs (122 atoms): 363 to 895 s each on 16 vCPUs (AMD EPYC, Intel Xeon).", "melt and quench of the insulator on the channel with PET-MAD, 10 runs (248 atoms): 619 to 1,505 s each on 16 vCPUs (AMD EPYC, Intel Xeon).", "r²SCAN relaxation of the stack in our DFT code, 10 runs (248 atoms): 288 to 809 s each on 16 vCPUs (AMD EPYC, Intel Xeon)."]}